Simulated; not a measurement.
{"material": "amorphous Co₇₄Zr₁₉Mo₇", "nominal_atomic_percent": {"Co": 74.0, "Mo": 7.0, "Zr": 19.0}, "how_its_cells_were_made": "The learned potential PET-OMat-S 1.0 cooled 4 melts of about 100 atoms (starting temperature 1700 to 1900 K) at 13 to 15 K/ps, with its pressure corrected to DFT's, to 45% of their starting temperature, and then to 300 K in a few ps. VASP, in r²SCAN at one k-point, with collinear spin from a ferromagnetic start, then relaxed each glass's atoms and volume at 0 K. So fast a quench leaves more disorder than a real glass has, and the composition may really crystallise or unmix.", "cell": "Number 1 of 4. One cell's values scatter about the glass's.", "atoms_in_the_cell": {"Co": 74, "Mo": 7, "Zr": 19}, "structure": {"method": "A learned potential's quench, relaxed in r²SCAN by VASP.", "cubic_cell_side_angstrom": 10.998, "positions_angstrom": {"Co": [[8.5, 4.6, 7.28], [4.65, 4.44, 9.49], [8.11, 5.72, 0.03], [1.42, 3.54, 0.86], [0.28, 1.93, 5.41], [0.75, 5.68, 9.66], [2.31, 4.04, 9.42], [6.17, 2.55, 10.24], [1.41, 8.57, 9.26], [6.11, 10.11, 6.57], [8.27, 6.55, 6.09], [9.23, 0.57, 4.85], [9.48, 4.8, 9.33], [0.44, 10.39, 5.26], [9.82, 7.2, 10.29], [0.77, 5.36, 2.45], [8.08, 4.57, 4.78], [2.31, 1.45, 1.6], [1.31, 10.02, 2.47], [10.08, 1.21, 9.33], [1.59, 5.74, 7.03], [3.75, 3.15, 0.34], [0.05, 0.86, 3.17], [4.77, 1.28, 6.69], [6.0, 4.07, 3.34], [6.96, 6.67, 2.53], [8.49, 3.16, 10.82], [7.1, 4.56, 9.33], [8.15, 11.0, 8.26], [5.99, 2.97, 7.95], [10.91, 3.12, 10.22], [3.85, 2.1, 8.84], [4.51, 6.02, 2.88], [1.96, 1.76, 10.17], [6.95, 9.18, 8.85], [7.29, 10.37, 4.29], [2.04, 3.69, 5.04], [3.37, 8.24, 10.75], [2.77, 6.66, 8.86], [0.06, 9.32, 7.33], [9.96, 0.71, 7.03], [10.51, 5.14, 0.52], [8.95, 2.73, 6.06], [7.21, 9.11, 2.17], [9.27, 6.79, 3.97], [4.75, 1.96, 2.48], [5.5, 9.62, 10.82], [0.84, 3.07, 3.12], [0.61, 7.47, 3.26], [6.23, 0.14, 2.28], [9.36, 9.31, 0.75], [2.6, 2.05, 6.57], [4.15, 6.91, 6.76], [6.92, 2.36, 1.44], [5.22, 0.42, 4.51], [2.89, 7.75, 2.43], [8.7, 0.67, 2.37], [8.23, 2.42, 8.47], [7.34, 8.02, 4.4], [9.44, 6.98, 1.75], [6.32, 7.81, 6.91], [0.06, 7.75, 5.41], [2.12, 9.02, 4.36], [4.46, 2.85, 4.76], [5.98, 0.65, 8.75], [10.11, 2.49, 1.41], [3.35, 10.42, 6.06], [6.25, 5.42, 7.37], [7.2, 1.17, 6.4], [9.59, 2.62, 3.79], [7.94, 6.88, 8.63], [2.52, 10.44, 10.53], [5.12, 7.68, 1.28], [6.38, 3.55, 5.84]], "Mo": [[3.32, 3.92, 2.77], [2.16, 8.36, 6.78], [4.54, 0.92, 0.04], [7.5, 8.0, 0.04], [9.87, 9.52, 9.31], [7.16, 2.02, 3.96], [5.79, 5.95, 4.96]], "Zr": [[10.66, 4.91, 5.05], [8.61, 4.47, 2.33], [9.81, 9.42, 3.29], [0.09, 0.23, 0.46], [7.75, 0.24, 10.86], [10.42, 6.81, 7.75], [5.8, 4.75, 0.86], [2.86, 5.75, 0.49], [2.64, 6.25, 4.64], [5.35, 6.91, 9.42], [2.59, 1.0, 4.17], [0.35, 3.37, 7.68], [3.78, 4.32, 7.04], [1.46, 0.26, 8.03], [4.83, 8.67, 4.57], [3.86, 10.09, 1.97], [0.77, 8.05, 0.72], [4.22, 9.74, 8.42], [8.7, 9.22, 6.38]]}}, "density": {"method": "The volume that VASP's r²SCAN gave after the learned potential's quench.", "known_error": "Against 31 measured amorphous metals it was 3% high on average, and its root-mean-square error in a change was 9%.", "g_per_cm3": 8.45}}